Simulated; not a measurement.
{"formula": "BaCu3GaS4", "space_group": "P3_221", "property": "elastic stiffness", "method": {"name": "r²SCAN, from the stresses under strains of about 1% with the atoms relaxed, at 0 K", "program": "dft", "known_error": "In our tests of r²SCAN on semiconductors and insulators without moments, the bulk modulus was typically 6% from the measured one (167 crystals), and the shear modulus 4%, mostly too high (57)."}, "notes": ["The constants are the independent ones, in Voigt's notation, with x along a and y in the plane of a and b.", "The first three moduli are a polycrystal's, as Hill's means of Reuss's and Voigt's bounds, and they give the sound speeds and the Debye temperature. The hydrostatic bulk modulus is a single crystal's, in the limit of zero pressure. The minimum conductivity is Cahill's estimate of what vibrations alone would carry in the same solid fully disordered, at high temperature, and isn't the crystal's.", "An elastically stable crystal can still have unstable vibrations.", "The remaining notes are on the crystal's structure and ground state.", "r²SCAN puts Cu's and Ag's filled d levels too high, so such a compound's gap is typically 0.6 to 1.1 eV too narrow, and can close."], "structure": {"cell": {"a": 6.316, "c": 15.539}, "sites": [["Ba", "3a", 0.4603, 0, "2/3"], ["Cu", "3b", 0.7879, 0, "1/6"], ["Cu", "6c", 0.0693, 0.4518, 0.5833], ["Ga", "3b", 0.2813, 0, "1/6"], ["S", "6c", 0.0393, 0.5387, 0.9441], ["S", "6c", 0.1137, 0.7904, 0.5017]], "relaxed_in": "r²SCAN", "starting_structure": "a calculated one from the Open Quantum Materials Database"}, "values": {"bulk_modulus_GPa": 71.3, "shear_modulus_GPa": 34.2, "young_modulus_GPa": 88.5, "poisson_ratio": 0.29, "elastically_stable": true, "elastic_constants_GPa": {"C11": 115, "C12": 43.7, "C13": 52.1, "C33": 116, "C44": 34.6, "C14": -0.1}, "density_g_per_cm3": 4.88, "hydrostatic_bulk_modulus_GPa": 71.3, "bulk_modulus_bounds_GPa": [71.3, 71.4], "shear_modulus_bounds_GPa": [34.1, 34.3], "universal_anisotropy_index": 0.02, "bulk_over_shear_modulus": 2.09, "young_moduli_along_x_y_z_GPa": [87.4, 87.4, 82.3], "linear_compressibilities_along_x_y_z_per_TPa": [4.92, 4.92, 4.18], "longitudinal_sound_speed_km_per_s": 4.89, "transverse_sound_speed_km_per_s": 2.65, "mean_sound_speed_km_per_s": 2.95, "debye_temperature_K": 325, "minimum_lattice_thermal_conductivity_W_per_m_K": 0.77}, "ground_state": {"method": "r²SCAN", "program": "dft", "energy_above_hull_meV_per_atom": 8, "magnetic_order": "none"}, "run_times": {"this_property": ["r²SCAN relaxation in a fixed cell for the elastic constants, 5 runs (27 atoms, 50 k-points): from 22 s (3 steps) to 71 s (5 steps) on 16 vCPUs (AMD EPYC), summing to 4.0 min."]}}